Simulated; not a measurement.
{"formula": "MgFeV(P2O7)2", "space_group": "P1", "property": "barrier to an ion's migration", "of": {"ion": "Mg", "charge": 2, "mechanism": "interstitial", "path": "the easiest"}, "method": {"name": "a search for hops in the learned potential PET-OMat, which gave no path to be calculated in r²SCAN+U (U = 2.5 eV on Fe and 1 eV on V)", "program": "UPET 0.3.1 and ASE 3.30", "known_error": "For insulators' own interstitials we have compared only four barriers with measurements, and plain r²SCAN was 0.2 to 0.4 eV too low for F in three fluorites, and 0.06 for Ag in AgBr; none of those tests was on a magnet."}, "notes": ["Within one search, any second potential only recalculates the energies, with no atom moved, and its figures aren't given here.", "The remaining notes are on the crystal's structure and ground state.", "In our tests on oxides, the gap in r²SCAN with a U missed measured ones by 0.5 eV on average, and was about as often too wide as too narrow.", "r²SCAN+U can choose the wrong magnetic order, or give one to a crystal that really has none."], "caution": "The crystal's structure or ground state is in some doubt; see the notes after the results.", "structure": {"cell": {"a": 4.916, "b": 6.769, "c": 8.079, "alpha": 93.91, "beta": 92.62, "gamma": 105.58}, "sites": [["Mg", "1a", -0.0154, 0.0006, 0.0021], ["Fe", "1a", 0.7456, 0.4897, 0.167], ["V", "1a", 0.8001, 0.0647, 0.6184], ["P", "1a", 0.1629, 0.2612, 0.3144], ["P", "1a", 0.2011, 0.8564, 0.4038], ["P", "1a", 0.411, 0.3142, 0.8084], ["P", "1a", 0.4507, 0.7447, 0.9122], ["O", "1a", 0.0217, 0.2739, 0.4727], ["O", "1a", 0.0386, 0.8854, 0.5531], ["O", "1a", 0.0689, 0.6561, 0.2994], ["O", "1a", 0.1046, 0.1817, 0.807], ["O", "1a", 0.1708, 0.0246, 0.2708], ["O", "1a", 0.1747, 0.7821, 0.9522], ["O", "1a", 0.3929, 0.5426, 0.7886], ["O", "1a", 0.4648, 0.3964, 0.3187], ["O", "1a", 0.5146, 0.8975, 0.4448], ["O", "1a", 0.5466, 0.3085, 0.9801], ["O", "1a", 0.5737, 0.259, 0.6681], ["O", "1a", 0.6369, 0.7233, 0.0668], ["O", "1a", 0.645, 0.9147, 0.825], ["O", "1a", 0.9812, 0.2751, 0.1564]], "relaxed_in": "r²SCAN+U (U = 2.5 eV on Fe and 1 eV on V)", "starting_structure": "a calculated one from the Alexandria database"}, "values": {"barrier_eV": null}, "ground_state": {"method": "r²SCAN+U", "program": "dft", "energy_above_hull_meV_per_atom": 30, "magnetic_order": "ferrimagnetic", "kind_of_order_is_decided_in_this_method": false}, "notes_on_the_results": {"notes": ["No barrier is given, since in the learned potential PET-OMat the extra Mg takes a site of Fe and pushes that atom out, which would then move on in its place.", "The search ran in the learned potential PET-OMat, in a supercell of 84 atoms that repeats every 10.2 Å, with the crystal's lattice held. The interstitial and its saddles were then relaxed again in a cell of 252 atoms (13.3 Å), whose energies are given. The potential has no notion of charge.", "The interstitial can rest in several forms. The lowest turned up only along one of the paths, and is at (0.80, 0.51, 0.12), with 4 O at 1.91 to 2.11 Å (1 atom of Fe has moved 2.8 Å). Form A, which is 0.13 eV higher, is at (0.78, 0.52, 0.49), with 5 O at 1.96 to 2.26 Å and 3 P at 2.78 to 3.22 Å. Form B, which is 0.13 eV higher, is at (0.68, 0.58, 0.51), with 5 O at 1.97 to 2.20 Å, 1 more O at 2.59 Å and 3 P at 2.80 to 3.13 Å. Form C, which is 0.67 eV higher, is at (0.58, 0.66, 0.31), with 4 O at 1.90 to 2.10 Å, 1 more O at 2.23 Å, 3 P at 2.71 to 3.01 Å and 1 Fe at 2.83 Å (1 atom of Fe has moved 1.1 Å). Form D, which is 0.71 eV higher, is at (0.90, 0.52, 0.08), with 5 O at 1.94 to 2.19 Å and 1 Fe at 2.84 Å (1 atom of Fe has moved 2.0 Å).", "Energies are counted from the interstitial's lowest form. The interstitial's lowest hops are one from form A to form B, of 0.75 Å, with its saddle at 0.26 eV; one from form B to form C, of 1.81 Å, at 0.85 eV; one from form A to form C, of 2.13 Å, at 0.86 eV; one from form C to form D, of 3.63 Å, at 1.72 eV; one from form A to form A, of 4.92 Å along a, at 1.88 eV. Of 37 candidate hops, 31 were followed to a saddle, and 6 of those proved to be several hops in a row.", "As the potential relaxes them, without DFT, the hops that it followed to a saddle cross the crystal along a at 1.88 eV, which fails a check and may be far off. That figure doesn't count as a value. Every barrier, place, length and energy here, but the perfect crystal's, comes from structures that the learned potential relaxed and DFT didn't.", "The remaining notes are on the crystal's structure and ground state.", "The magnetic order is undecided, since the lowest states are too close to rank with confidence."]}, "run_times": {"this_property": ["The learned potential PET-OMat, relaxations and nudged elastic bands for an interstitial's hops, then single points of the smaller cell in MACE-MPA-0 (85 atoms, at least 31 paths, minima and saddles relaxed again with 253 atoms): 4.4 h on 16 vCPUs (AMD EPYC)."]}}